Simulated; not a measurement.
{"step": "Si2H6* → SiH3SiH2* + H*", "face": "Ti₅Si₃(0001)", "about": "Part of a network of reactions for the thermal atomic layer deposition of Ti5Si3 on itself. The slab was cut from the crystal at rev-vdW-DF2's lattice (a = 7.444, c = 5.105 Å), and is 7.7 Å thick, with its lowest 53% of atoms held and Si and Ti outermost. In rev-vdW-DF2 it had the lowest surface energy of 13 endings of 3 low-index faces that aren't polar, each in its smallest cell, at chemical potentials midway between those of the film's equilibria with its two neighbouring solids. It's a magnet in rev-vdW-DF2, with up to 0.3 μB on an atom, and the learned potentials that proposed its structures take no spin. In rev-vdW-DF2's tests of this slab with Cl, CO and an adatom, a finer k-mesh than the energies' moved an energy of adsorption by up to 0.005 eV (0.2%), and more held layers by 0.08 eV (3.8%), where the percentages are of those energies' mean size. The moments lie in the slab's held underside, and the calculated crystal has none. They vary by a few μB a cell with the method and the k-mesh, at little cost in energy. r²SCAN+rVV10 would make the clean slab a stronger magnet, and 10 meV an atom lower than without spin, but that state isn't used.", "method": "Plane-wave PAW DFT in our DFT code. rev-vdW-DF2 made the structures and vibrations, from starts that learned potentials proposed, and r²SCAN+rVV10, optB88-vdW and RPBE are single points on those structures. optB88-vdW is close kin to rev-vdW-DF2, so their agreement shows little, and RPBE has no dispersion, so it binds large fragments too weakly. A star marks what is adsorbed. Each fragment is alone in its cell on a clean face, where a film that grows is crowded and rough. Energies are electronic, with no zero-point energy unless they say so. The slab is Ti54Si36, with its lowest 48 atoms held, in a cell of 1.44 nm² by 25 Å, with a dipole correction. Its k-mesh is 2×2 shifted for structures and 3×3 shifted for energies, which are extrapolated from a Gaussian smearing of 0.2 eV. Each energy had a search for lower electronic states. rev-vdW-DF2's also tested for a magnet, and the other methods have spin only where it found one. Wavenumbers are with the slab held still, so by the reduced mass the stretch of a bond to one of its atoms is too low, by up to about half where that atom is much the lighter. Reactants and products are each at their lowest found, and apart, from runs that aren't among those timed here. For a metal complex that any cycle doses, a whole silane, H2, O2, O3 and N2O, that is only among the forms in which it lands from the gas. Free molecules and solids were relaxed in rev-vdW-DF2 too, in cells and meshes of their own, and each method has one cutoff for them and the slab. Atoms count as bonded within 1.22 times the sum of their covalent radii plus 0.1 Å, and hollows of different stacking aren't told apart.", "search": "The learned potential PET-MAD began 18 scans and 40 guesses with the bonds half made, and refined the lowest, which it also tried at 24 other places. Another learned potential climbed from 32 copies of the lowest tops. DFT tried 2 of the lowest paths, and a lower one may exist. Moves between sites and conformers are taken to be faster than the step. One calculator jumped between all these structures, which is the likely cause of any warning on its trajectory's energy.", "known_errors": ["Against 15 barriers of small molecules on Ru, Rh, Ir and NiAl, derived from measurements (three are those of functionals that match molecular beams, one of them RPBE), the mean absolute error was 0.41 eV (46% of the mean size) in rev-vdW-DF2, 0.50 (55%) in r²SCAN+rVV10, 0.35 (39%) in optB88-vdW and 0.16 (18%) in RPBE. On average rev-vdW-DF2 put the 7 from the gas 0.56 eV (77%) too low, the 5 splittings on the surface 0.29 eV (31%) too low and the 3 recombinations 0.28 eV (22%) too high. In rev-vdW-DF2, 29 differences between them of over 0.2 eV (0.87 on average) were 58% off, and 86% had the right sign. So rev-vdW-DF2 missed our pass mark (0.2 eV and 25%, with differences under 50% off and 85% right in sign). RPBE met it. Trends between faces are barely tested. No measured case had a halogen, a precursor or a large ligand, or was on Mo or a silicide.", "A random 162 steps were searched again on PET-MAD alone, about three times as hard and from another seed. In rev-vdW-DF2 its top was over 0.1 eV lower (about 14% of a typical barrier) in 24, and that much higher in 11. Only 10 of the lower ones were converged saddles that lead to the products, and those were at most 0.5 eV lower.", "As a test of the program alone, VASP made r²SCAN+rVV10 single points on the same structures for 1099 steps of smaller fragments without spin. Its barriers differed from our DFT code's by a mean 0.004 eV (0.6% of their mean size), and by at most 0.03."], "outcome": "The top is a saddle that was converged on DFT's forces, with a negative curvature along its mode. DFT relaxations from its two sides gave the structures before and after it. Those could stop at 0.05 eV/Å, so either may be a shelf and no true minimum.", "top_above_the_reactants_eV": {"rev-vdW-DF2": 0.27, "r²SCAN+rVV10": 0.29, "optB88-vdW": 0.29, "RPBE": 0.31, "range": "0.04 eV, 14% of their mean size (0.02 eV without RPBE)"}, "top_above_the_free_molecule_eV": {"rev-vdW-DF2": -2.26, "r²SCAN+rVV10": -2.37, "optB88-vdW": -2.13, "RPBE": -1.37, "range": "1.00 eV, 49% of their mean size (0.24 eV without RPBE)", "signs": "agree"}, "reaction_energy_eV": {"rev-vdW-DF2": -1.43, "r²SCAN+rVV10": -1.51, "optB88-vdW": -1.38, "RPBE": -1.13, "range": "0.38 eV, 28% of their mean size (0.13 eV without RPBE)", "signs": "agree"}, "rates": {"about": "By transition-state theory, at kT/h over the highest in free energy of the top and the two sides, with no tunnelling, diffusion or count of equivalent paths. Where two fragments meet, a constant is per site, and is to be multiplied by both coverages. The adsorbate's atoms vibrate harmonically on a rigid slab, with imaginary modes and those under 50 cm⁻¹ raised to that, which understates the entropy of what is loosely bound.", "°C": [200, 300, 400], "forward": {"rev-vdW-DF2_zero_point_change_to_the_top_eV": -0.04, "rev-vdW-DF2_prefactor_over_the_top_at_300_°C_per_s": "7.3e+12", "log10_rate_constant_per_s": {"rev-vdW-DF2": [10.4, 10.9, 11.2], "r²SCAN+rVV10": [10.1, 10.6, 11.0], "optB88-vdW": [10.2, 10.7, 11.0], "RPBE": [9.9, 10.5, 10.9], "range": [0.5, 0.4, 0.3], "range_without_RPBE": [0.3, 0.3, 0.2]}}, "backward": {"rev-vdW-DF2_zero_point_change_to_the_top_eV": -0.06, "rev-vdW-DF2_prefactor_over_the_top_at_300_°C_per_s": "6.5e+13", "log10_rate_constant_per_s": {"rev-vdW-DF2": [-3.7, -0.6, 1.6], "r²SCAN+rVV10": [-4.9, -1.5, 0.8], "optB88-vdW": [-3.4, -0.3, 1.8], "RPBE": [-1.0, 1.7, 3.5], "range": [3.9, 3.2, 2.7], "range_without_RPBE": [1.5, 1.2, 1.0]}}, "from_the_gas": {"about": "Of an ideal gas that is trapped at every collision, and then either leaves or takes this step, on 15 sites a nm².", "collisions_per_site_and_s_at_10_Pa": [10000.0, 9300.0, 8600.0], "log10_chance_per_collision": {"rev-vdW-DF2": [0.0, 0.0, 0.0], "r²SCAN+rVV10": [0.0, 0.0, 0.0], "optB88-vdW": [0.0, 0.0, 0.0], "RPBE": [0.0, 0.0, 0.0], "range": [0.0, 0.0, 0.0], "range_without_RPBE": [0.0, 0.0, 0.0]}}}, "in_rev-vdW-DF2": {"apart": {"Si2H6*": "Si to 3 Ti; H to 1 Ti (×3)", "H*": "H to 3 Ti", "SiH3SiH2*": "Si to 3 Ti; H to 1 Ti (×3); Si to 1 Ti"}, "along_the_path": {"before": {"eV_against_the_top_on_the_structures_mesh": -0.25, "parting_Si1–H3_Å": 1.66, "bonded": "Si to 3 Ti; H to 1 Ti (×3)"}, "top": {"eV_against_the_top_on_the_structures_mesh": 0.0, "parting_Si1–H3_Å": 1.96, "bonded": "Si to 3 Ti; H to 1 Ti (×3)"}, "after": {"eV_against_the_top_on_the_structures_mesh": -0.01, "parting_Si1–H3_Å": 2.24, "bonded": "Si to 3 Ti; H to 1 Ti (×2); H to 1 Si and 1 Ti"}}, "at_the_top": {"bonds_to_the_slab_Å": {"Si1–Ti(s)": [2.56, 2.58, 2.68], "H2–Ti(s)": [1.97], "H3–Ti(s)": [1.84], "H4–Ti(s)": [1.93]}, "own_bonds_Å": {"Si1–H2": 1.61, "Si1–H4": 1.62, "Si1–Si5": 2.35, "Si5–H6": 1.49, "Si5–H7": 1.49, "Si5–H8": 1.49}, "bader_charge_e": -1.03, "bader_charges_e": {"Si1": 0.64, "H2": -0.65, "H3": -0.46, "H4": -0.64, "Si5": 2.01, "H6": -0.64, "H7": -0.64, "H8": -0.64}, "work_function_eV": {"clean": 4.54, "with_it": 4.59}, "d_band_centre_of_the_bonded_atoms_when_clean_eV": 0.95, "moment_of_the_cell_μB": {"clean": 2.07, "with_it": 2.97}, "largest_move_of_a_slab_atom_Å": 0.13, "wavenumbers_cm-1": "375i 55 70 114 165 228 232 464 488 497 543 594 616 837 909 914 1092 1166 1340 1488 1543 2141 2155 2160", "structure_Å": "Si1 0.00 0.00 1.69; H2 -1.35 0.87 1.79; H3 -1.17 -1.52 1.26; H4 1.26 1.01 1.75; Si5 0.12 -0.75 3.91; H6 0.30 0.38 4.88; H7 1.28 -1.68 4.02; H8 -1.14 -1.48 4.24; Ti(s) -0.05 -1.77 -0.18; Ti(s) -1.65 1.02 -0.16; Ti(s) 1.50 0.94 -0.16"}}, "doubts": ["Some of these results are doubtful; see the notes after them."], "notes_on_the_results": {"doubts": ["Si2H6* has no spin in r²SCAN+rVV10, which would make the slab a stronger magnet. Its energy includes rev-vdW-DF2's change with spin less the clean slab's, of -0.02 eV.", "Si2H6* had the program's warning on its electronic state: unconfirmed state.", "H* has no spin in r²SCAN+rVV10, which would make the slab a stronger magnet. Its energy includes rev-vdW-DF2's change with spin less the clean slab's, of -0.03 eV.", "H* had the program's warning on its electronic state: changed order, unconfirmed state.", "SiH3SiH2* has no spin in r²SCAN+rVV10, which would make the slab a stronger magnet. Its energy includes rev-vdW-DF2's change with spin less the clean slab's, of -0.01 eV.", "SiH3SiH2* had the program's warning on its electronic state: unconfirmed state.", "The top has no spin in r²SCAN+rVV10, which would make the slab a stronger magnet. Its energy includes rev-vdW-DF2's change with spin less the clean slab's, of -0.02 eV.", "The top had the program's warning on its electronic state: unconfirmed state.", "On PET-MAD the molecule broke as it landed in 20 of 40 tries, so it probably also has a faster way to split than this one."]}, "run_times": ["a search for a fragment's poses with the learned potential PET-MAD (98 atoms): 432 s on 16 vCPUs (Intel Xeon).", "a search for a step's saddles with the learned potential PET-MAD (98 atoms): 1,209 s on 16 vCPUs (Intel Xeon).", "rev-vdW-DF2 search for a saddle and its ends in our DFT code, with the learned potential PET-MAD choosing the steps, 2 runs (98 atoms): 1,114 to 2,048 s each on 16 vCPUs (AMD EPYC).", "rev-vdW-DF2 relaxation of a slab in our DFT code (90 atoms): 360 s on 16 vCPUs (AMD EPYC).", "rev-vdW-DF2 single point on a slab in our DFT code, with a search for lower electronic states, 5 runs (90 to 98 atoms): 38 to 9,352 s each on 16 vCPUs (AMD EPYC, Intel Xeon).", "r²SCAN+rVV10 single point on a slab in our DFT code, with a search for lower electronic states, 2 runs (90 to 98 atoms): 161 to 334 s each on 16 vCPUs (AMD EPYC, Intel Xeon).", "optB88-vdW single point on a slab in our DFT code, with a search for lower electronic states, 2 runs (90 to 98 atoms): 889 to 1,061 s each on 16 vCPUs (AMD EPYC).", "RPBE single point on a slab in our DFT code, with a search for lower electronic states, 2 runs (90 to 98 atoms): 981 to 1,175 s each on 16 vCPUs (AMD EPYC, Intel Xeon).", "searches for saddles and their ends with a learned potential, and not DFT (98 atoms): 26 s on one shared H100.", "rev-vdW-DF2 force constants of an adsorbate by finite differences in our DFT code, 2 runs (98 atoms): 1,071 to 1,106 s each on 16 vCPUs (AMD EPYC)."]}